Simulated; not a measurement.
{"formula": "Zn3(HPO4)(SeO3)2·H2O", "space_group": "P-1", "property": "spin–orbit splittings at the band edges", "method": {"name": "r²SCAN with spin–orbit coupling", "program": "dft", "known_error": "In our tests on 11 semiconductors with no atom heavier than tellurium, r²SCAN's split-off energies were typically 5% under the measured ones (in Carrier and Wei, arXiv:cond-mat/0403409), while its gaps are usually too narrow, and its spin splittings have had only one test against measurement (Sakano et al., arXiv:1205.3005)."}, "notes": ["The bands, and so the gap, were made self-consistent with spin–orbit coupling, with no atom moved.", "The crystal has an inversion, which with time reversal keeps every level twofold, so no band's spins are split.", "Coordinates of k are in the reciprocal axes of the conventional cell.", "The remaining notes are on the crystal's structure and ground state.", "The gap in r²SCAN is typically 20 to 30% too narrow, by our tests."], "structure": {"cell": {"a": 7.856, "b": 8.049, "c": 8.827, "alpha": 66.28, "beta": 68.69, "gamma": 69.78}, "sites": [["Zn", "1a", 0, 0, 0], ["Zn", "1h", 0.5, 0.5, 0.5], ["Zn", "2i", 0.0296, 0.6649, 0.805], ["Zn", "2i", 0.1719, 0.3056, 0.5836], ["H", "2i", 0.1267, 0.9652, 0.3011], ["H", "2i", 0.1857, 0.0534, 0.4008], ["H", "2i", 0.414, 0.8911, 1.0254], ["P", "2i", 0.3165, 0.2451, 0.8868], ["Se", "2i", 0.214, 0.5683, 0.2175], ["Se", "2i", 0.3406, 0.8431, 0.6905], ["O", "2i", 0.0454, 0.44, 0.3299], ["O", "2i", 0.0604, 0.7769, 0.2354], ["O", "2i", 0.1442, 0.0793, 0.2995], ["O", "2i", 0.1452, 0.8217, 0.865], ["O", "2i", 0.1587, 0.3943, 0.9537], ["O", "2i", 0.264, 0.0571, 0.9588], ["O", "2i", 0.2729, 0.0568, 0.5511], ["O", "2i", 0.2959, 0.7026, 0.6145], ["O", "2i", 0.3098, 0.4908, 0.3855], ["O", "2i", 0.3632, 0.3063, 0.6898], ["O", "2i", 0.4927, 0.2319, 0.9386]], "relaxed_in": "r²SCAN", "starting_structure": "a measured one from the Crystallography Open Database"}, "values": {"r²SCAN_gap_without_the_coupling_eV": 4.81, "r²SCAN_gap_with_the_coupling_eV": 4.8, "valence_top_at": "zone-boundary point k = (0, 0.5, 0.5)", "conduction_bottom_at": "near k = (0.33, 0.33, 0.46)", "valence_spin_splitting_meV": 0, "valence_spin_splitting_coefficient_α_eV_Å": 0, "conduction_spin_splitting_meV": 0, "conduction_spin_splitting_coefficient_α_eV_Å": 0}, "ground_state": {"method": "r²SCAN", "program": "dft", "energy_above_hull_meV_per_atom": 0, "magnetic_order": "none"}, "notes_on_the_results": {"notes": ["Without the coupling, neither edge is a threefold level that lies clear of the other bands, so no split-off energy is given."]}, "run_times": {"this_property": ["r²SCAN+SOC single point with band energies (40 atoms, 3×3×3 k-mesh, with a search for the band edges over many further k-points): 39 s on 16 vCPUs (AMD EPYC)."]}}